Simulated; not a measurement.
{"formula": "TiNbTe4", "space_group": "P2/m", "property": "Bader charges", "method": {"name": "r²SCAN+rVV10, with Bader's analysis of the density", "program": "our DFT code", "known_error": "In our tests on over 100 crystals, our DFT code's and VASP's mean charges of an element differed by 0.01 e in the median, and by about 0.3 e at most, in perchlorates, where our DFT code's match a calculation with all the electrons."}, "notes": ["Sites are numbered by element in the order of the structure's list, and are given only where an element's atoms differ by 0.05 e or more.", "A Bader charge is not an oxidation state: in a salt it's usually smaller, and in an alloy it also counts how the atoms share the space.", "Our own script averages the atoms' charges, and gives any maximum of the density on a bond between two like atoms of a non-metal or metalloid to those atoms.", "Electrons between the atoms, as in an electride, count as an atom's unless the density has a maximum there.", "The values leave out spin–orbit coupling."], "structure": {"cell": {"a": 6.474, "b": 3.734, "c": 6.759, "beta": 89.93}, "sites": [["Ti", "1a", 0, 0, 0], ["Nb", "1e", 0.5, 0.5, 0], ["Te", "2m", 0.3297, 0, 0.7376], ["Te", "2n", 0.1627, 0.5, 0.2579]], "relaxed_in": "r²SCAN+rVV10", "starting_structure": "a calculated one from the Alexandria database"}, "values": {"mean_charges_e": {"Ti": 1.45, "Nb": 1.27, "Te": -0.68}, "charges_of_unlike_sites_e": {"Te1": -0.65, "Te2": -0.71}, "mean_basin_volumes_Å3": {"Ti": 10.9, "Nb": 15.5, "Te": 34.2}}, "ground_state": {"method": "r²SCAN+rVV10", "program": "our DFT code", "energy_above_hull_meV_per_atom": 26, "magnetic_order": "none"}, "run_times": {"this_property": ["Our DFT code, r²SCAN+rVV10 single point with Bader charges (6 atoms, 528 k-points): 12 s on 16 vCPUs (AMD EPYC)."]}}